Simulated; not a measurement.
{"formula": "CaTiSb(PO4)3", "space_group": "R3c", "property": "elastic stiffness", "method": {"name": "r²SCAN, from the stresses under strains of about 1% with the atoms relaxed, at 0 K", "program": "dft", "known_error": "In our tests of r²SCAN on semiconductors and insulators without moments, the bulk modulus was typically 6% from the measured one (167 crystals), and the shear modulus 4%, mostly too high (57)."}, "notes": ["The constants are the independent ones, in Voigt's notation, with x along a and y in the plane of a and b.", "The first three moduli are a polycrystal's, as Hill's means of Reuss's and Voigt's bounds, and they give the sound speeds and the Debye temperature. The hydrostatic bulk modulus is a single crystal's, in the limit of zero pressure. The minimum conductivity is Cahill's estimate of what vibrations alone would carry in the same solid fully disordered, at high temperature, and isn't the crystal's.", "An elastically stable crystal can still have unstable vibrations.", "The values leave out spin–orbit coupling.", "The remaining notes are on the crystal's structure and ground state.", "The gap in r²SCAN is typically 20 to 30% too narrow, by our tests."], "structure": {"cell": {"a": 8.821, "c": 21.826}, "sites": [["Ca", "6a", 0, 0, -0.0014], ["Ti", "6a", 0, 0, 0.1494], ["Sb", "6a", 0, 0, 0.3569], ["P", "18b", 0.0365, 0.2895, 0.2563], ["O", "18b", 0.031, 0.1954, 0.195], ["O", "18b", 0.0609, 0.2578, 0.9407], ["O", "18b", 0.1046, 0.2114, 0.3052], ["O", "18b", 0.1811, 0.483, 0.2503]], "relaxed_in": "r²SCAN", "starting_structure": "a calculated one from the Alexandria database"}, "values": {"bulk_modulus_GPa": 84.2, "shear_modulus_GPa": 32.5, "young_modulus_GPa": 86.3, "poisson_ratio": 0.33, "elastically_stable": true, "elastic_constants_GPa": {"C11": 115, "C12": 71.3, "C13": 56.8, "C33": 161, "C44": 44.0, "C14": -9.3}, "density_g_per_cm3": 3.35, "hydrostatic_bulk_modulus_GPa": 83.8, "bulk_modulus_bounds_GPa": [83.8, 84.6], "shear_modulus_bounds_GPa": [29.2, 35.8], "universal_anisotropy_index": 1.1, "bulk_over_shear_modulus": 2.59, "young_moduli_along_x_y_z_GPa": [62.9, 62.9, 126], "linear_compressibilities_along_x_y_z_per_TPa": [4.41, 4.41, 3.1], "longitudinal_sound_speed_km_per_s": 6.17, "transverse_sound_speed_km_per_s": 3.11, "mean_sound_speed_km_per_s": 3.49, "debye_temperature_K": 435, "minimum_lattice_thermal_conductivity_W_per_m_K": 1.2}, "ground_state": {"method": "r²SCAN", "program": "dft", "energy_above_hull_meV_per_atom": 65, "magnetic_order": "none"}, "run_times": {"this_property": ["r²SCAN relaxation in a fixed cell for the elastic constants, 5 runs (36 atoms, 50 k-points): from 19 s (4 steps) to 93 s (7 steps) on 16 vCPUs, summing to 5.8 min."]}}